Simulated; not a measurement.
{"formula": "Ba3CuSb2O9", "space_group": "Cc", "property": "orbital make-up of the electronic states", "method": {"name": "r²SCAN+U (U = 3 eV on Cu), with Löwdin's projections of the states", "program": "our DFT code", "known_error": "In our tests on eleven compounds of Cr to Ni, VASP's U, which acts on other orbitals than our DFT code's, gave the d states 1 to 9 points more of the valence edge, in one made the lowest empty state another band's, and moved the d states' centre up by up to 0.4 eV and the anion's p down by up to 0.6 in the five where those were compared, while another choice of orbitals often changes a share by 10 to 60% of itself."}, "notes": ["Our DFT code projects the states on free atoms' orbitals, made orthogonal by Löwdin's method, and our own script averages over energy, so counts and shares are approximate.", "A shell's centre is the mean energy of the middle 80% of its filled states, over all its element's atoms, and its marks are the means around their 10% and 90% points. Its count includes its share of the bonds, so a formally empty shell has one too.", "What a shell has below the lowest energy that is counted, as in the 2s bands of N, O and F, is left out, so its count can be short.", "Energies are from the valence-band top, and states are counted down to −12 eV, or −17 for Ba 5p and Sb 5s. A shell may have gaps between its marks, so its centre is a mean and needn't be a level. Weight in a distant band can pull a mark far out, and the centre too.", "The U lowers the filled states of the shell that it acts on and raises the empty ones, so these figures depend on its size.", "The shares of the highest filled and the lowest empty state are means over any states that are degenerate with them. Those within 0.3 eV can differ, since a flatter band nearby can outweigh that state.", "The rest of the states lies in shells that aren't named, such as most elements' outer s, or in no orbital, as between the atoms. Most metals' empty p shells aren't projected on, so their neighbours' counts and shares take in part of that weight.", "The empty d shell of Ba is projected on for the shares, and not for the counts.", "The d shell of Ba is wide enough to take in part of the neighbours' states, so its weight in the filled states can be too high.", "These states are calculated without spin–orbit coupling, which would split Ba 5p and Sb 5p.", "The remaining notes are on the crystal's structure and ground state.", "In our tests on ten oxides and oxychlorides of divalent Cu, the gap in r²SCAN with a U missed measured ones by 0.4 eV on average, and was from 1.0 too narrow to 0.4 too wide.", "r²SCAN+U can choose the wrong magnetic order, or give one to a crystal that really has none.", "With a U, an order of the d orbitals can distort a crystal far more than it really does."], "caution": "The crystal's structure or ground state is in some doubt; see the notes after the results.", "values": {"filled_shells": {"Ba 5p": {"electrons_per_atom": 5.9, "centre_eV": -10.72, "lower_mark_eV": -11.1, "upper_mark_eV": -9.6}, "Cu 3d": {"electrons_per_atom": 9.2, "centre_eV": -3.32, "lower_mark_eV": -5.1, "upper_mark_eV": -1.0}, "Sb 5s": {"electrons_per_atom": 0.7, "centre_eV": -8.26, "lower_mark_eV": -9.8, "upper_mark_eV": -5.0}, "Sb 5p": {"electrons_per_atom": 1.1, "centre_eV": -4.9, "lower_mark_eV": -7.7, "upper_mark_eV": -2.5}, "O 2p": {"electrons_per_atom": 5.2, "centre_eV": -2.31, "lower_mark_eV": -5.8, "upper_mark_eV": -0.7}}, "shares_within_0.3_eV_of_the_valence_band_top_percent": {"O 2p": 72, "Cu 3d": 22, "Ba 5d": 2, "the rest": 3}, "shares_within_0.3_eV_of_the_conduction_band_bottom_percent": {"Sb 5s": 31, "O 2p": 28, "Sb 5p": 10, "Cu 3d": 5, "the rest": 26}, "shares_of_the_highest_filled_state_percent": {"O 2p": 69, "Cu 3d": 26, "Ba 5d": 2, "the rest": 3}, "shares_of_the_lowest_empty_state_percent": {"Sb 5s": 33, "O 2p": 24, "Sb 5p": 11, "Cu 3d": 1, "the rest": 31}}, "structure": {"cell": {"a": 5.822, "b": 10.03, "c": 14.442, "beta": 91.73}, "sites": [["Ba", "4a", 0, 0.0036, 0], ["Ba", "4a", 0.0058, 0.3295, 0.8657], ["Ba", "4a", 0.0111, 0.3407, 0.1706], ["Cu", "4a", 0.006, 0.3374, 0.4057], ["Sb", "4a", 0.0001, 0.3251, 0.5944], ["Sb", "4a", 0.0145, 0.0079, 0.257], ["O", "4a", 0.0053, 0.1723, 0.3289], ["O", "4a", 0.0297, 0.1591, 0.6742], ["O", "4a", 0.2139, 0.2508, 0.5037], ["O", "4a", 0.2432, 0.2558, 0.0266], ["O", "4a", 0.248, 0.0728, 0.8393], ["O", "4a", 0.272, 0.4296, 0.3267], ["O", "4a", 0.2756, 0.412, 0.6633], ["O", "4a", 0.2766, 0.0868, 0.1819], ["O", "4a", 0.489, 0.0214, 0.009]], "relaxed_in": "r²SCAN+U (U = 3 eV on Cu)", "starting_structure": "a calculated one from the Materials Project"}, "ground_state": {"method": "r²SCAN+U", "program": "our DFT code", "energy_above_hull_meV_per_atom": 0, "magnetic_order": "antiferromagnetic"}, "notes_on_the_results": {"notes": ["The highest energy at which Ba 5p holds most of the states is −10.35 eV, and the next band begins 0.30 eV above that.", "The remaining notes are on the crystal's structure and ground state.", "The crystal's relaxation began in space group P6_3mc with 30 atoms in the primitive cell, and didn't keep that symmetry.", "The electrons with a U may settle in several states, and this is the lowest that a search found in this cell."]}, "run_times": {"this_property": ["Our DFT code, r²SCAN+U single point with density of states, 2 runs (60 atoms, 45 k-points, 240-point k-mesh for the density of states, spin-polarised): 24 min each on 16 vCPUs (AMD EPYC).", "Of these, the runs added for the analysis of the shells (methods run: r²SCAN+U) used 6.3 vCPU-hours.", "Of these, the runs added for the analysis of the band edges (methods run: r²SCAN+U) used 6.5 vCPU-hours.", "A calculation may also rest on runs that weren't added for it."]}}